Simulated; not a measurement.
{"formula": "Mg6AgIn2", "space_group": "C2/m", "property": "orbital make-up of the electronic states", "method": {"name": "r²SCAN, with Löwdin's projections of the states", "program": "our DFT code", "known_error": "In our tests on 61 crystals, our DFT code and VASP agreed within 0.05 eV on a centre and 1 point on a share nine times in ten, but another choice of orbitals often changes a share by 10 to 60% of itself, and typically moves a centre by 0.1 eV, or by 0.3 for an early metal's d and 0.7 for a metal's p."}, "notes": ["Our DFT code projects the states on free atoms' orbitals, made orthogonal by Löwdin's method, and our own script averages over energy, so counts and shares are approximate.", "A shell's centre is the mean energy of the middle 80% of its filled states, over all its element's atoms, and its marks are the means around their 10% and 90% points. Its count includes its share of the bonds, so a formally empty shell has one too.", "Energies are from the Fermi level, and states are counted down to −12 eV, or −17 for In 5s and In 5p. A shell may have gaps between its marks, so its centre is a mean and needn't be a level. Weight in a distant band can pull a mark far out, and the centre too.", "Densities of states are of both spins, and are converged to about 5%, except beside narrow peaks and in dips. Those at the Fermi level are averaged over about 0.1 eV, so beside a steep edge they take in its tail.", "These states are calculated without spin–orbit coupling, which would split In 5p."], "caution": "Some of these results are doubtful; see the notes after them.", "structure": {"cell": {"a": 9.721, "b": 4.471, "c": 9.276, "beta": 106.83}, "sites": [["Mg", "4i", 0.0036, 0, 0.6778], ["Mg", "4i", 0.3326, 0, 0.1023], ["Mg", "4i", 0.3349, 0, 0.4466], ["Ag", "2a", 0, 0, 0], ["In", "4i", 0.3347, 0, 0.7768]], "relaxed_in": "r²SCAN", "starting_structure": "a calculated one from the Alexandria database"}, "values": {"filled_shells": {"Ag 4d": {"electrons_per_atom": 9.9, "centre_eV": -5.21, "lower_mark_eV": -5.6, "upper_mark_eV": -4.5}, "In 5s": {"electrons_per_atom": 1.7, "centre_eV": -5.75, "lower_mark_eV": -7.8, "upper_mark_eV": -1.8}, "In 5p": {"electrons_per_atom": 3.5, "centre_eV": -2.73, "lower_mark_eV": -5.4, "upper_mark_eV": -0.6}}, "states_at_the_fermi_level_per_eV_per_atom": 0.35, "mean_states_per_eV_per_atom_in_ranges_from_the_fermi_level": {"−1.5 to 0 eV": 0.36, "−0.3 to 0 eV": 0.36, "0 to 0.3 eV": 0.34, "0 to 1.5 eV": 0.37}, "shares_at_the_fermi_level_percent": {"In 5p": 32, "In 5s": 5, "Ag 4d": 1, "the rest": 62}, "states_at_the_fermi_level_per_eV_per_atom_of_its_element": {"Ag 4d": 0.041, "In 5s": 0.071, "In 5p": 0.5}}, "ground_state": {"method": "r²SCAN", "program": "our DFT code", "energy_above_hull_meV_per_atom": 51, "magnetic_order": "none"}, "notes_on_the_results": {"notes": ["Within 1.5 eV of the Fermi level the density of states, per eV and atom and averaged over about 0.1 eV, is highest (0.41) at +1.10 eV. Within 1.5 eV of the Fermi level it is lowest (0.31) at the lower end of that range.", "The rest of the states lies in shells that aren't named, such as most elements' outer s, or in no orbital, as between the atoms. At the Fermi level it is so large that the named shells are a poor description. Most metals' empty p shells aren't projected on, so their neighbours' counts and shares take in part of that weight.", "The remaining notes are on the crystal's structure and ground state.", "The crystal lies 51 meV per atom above another structure of this formula, one from Alexandria in space group P-62m."]}, "run_times": {"this_property": ["Our DFT code, r²SCAN single point with density of states (9 atoms, 324 k-points, 2,048-point k-mesh for the density of states): 45 s on 16 vCPUs (Intel Xeon)."]}}